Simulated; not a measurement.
{"material": "amorphous MgAl₂O₄", "defect": "Zr in place of Al", "method": "These results are calculated by density functional theory, in the hybrid HSE06 unless a key names another functional. The film is modelled by 6 periodic cells, with no surface, which were chosen from 8 for a low energy and a wide gap. First the learned potential PET-MAD-S 1.6 quenched them from the melt at about 60 K/ps, with springs to keep hot anions from pairing. r²SCAN then aged each by keeping whichever of over 100 local disturbances lowered it, and r²SCAN+rVV10 relaxed it to zero stress. Plain r²SCAN then relaxed its atoms once more. Each site is a random Al atom of a cell. The film only relaxes about the defect, and isn't melted or annealed with it, so an impurity that was there during growth may be bonded otherwise. Our plane-wave PAW DFT code relaxed each charge at fixed volume and spin, first in r²SCAN (500 eV) from distorted starts and from the neighbouring charges' structures, and then in HSE06 (450 eV) from the best of those, at the k-point (¼, ¼, ¼), with Γ too for the band edges. Spin–orbit coupling and zero-point motion are left out. Charged cells have Kumagai and Oba's correction, and vertical levels that of Gake et al., both in our own code, with the film's dielectric constants from perturbation theory in r²SCAN, at Γ in one to three of its cells.", "known_error": "In our tests, mostly on vacancies, H and main-group guests in oxides and nitrides, a site's thermodynamic level in HSE06 moved by 0.05 eV in VASP at the same structures (root mean square), by 0.2 in a cell four times as large, and by 0.2 with 60% more starts, which moved a mean of six sites by 0.1. Most hardly moved, and a few by 1 eV or more. Those starts moved HSE06's vertical levels by 0.4 eV, and formation energies in both HSE06 and r²SCAN by 0.2, apart from two sites in Si₃N₄. Where we compared them, HSE06's gaps of such cells lay from about 1.5 eV under measured ones (SiO₂ and AlN) to about 1 over (Nb₂O₅), so whether a level near an edge is in a real film's gap isn't settled.", "check_against_measurements": "In HSE06, eleven vertical levels in amorphous oxides were 0.9 eV from measured absorption, photoemission and detrapping energies (root mean square), which misses our bar of 0.6, though an absorption also has the attraction that these leave out. The error in a change was 1.2 eV, against 2.1 for predicting none. HSE06's thermodynamic levels in two silicate glasses failed against redox potentials in melts: under 80% of pairs were in order, and changes were worse than predicting none. A melt compensates each charge and these cells don't, and the errors follow the defect's charge, by about 1 eV for each unit.", "definitions": "A level is the Fermi level at which two relaxed charges are equal in energy, whatever barrier lies between them. A vertical level keeps the atoms of its first charge, and has no attraction between electron and hole. Each method's edges are its own highest filled and lowest empty levels of the same cell with nothing added. They can be tail states, and they and the film's own traps can lie on the miscoordinated atoms that a fast quench leaves. U is the level at which a charge gains an electron less that at which it loses one. It is given only at sites where every carrier is on or beside the defect, and the spin on the Zr changes in both steps with no bond between anions made or broken, so its mean needn't be the difference of the mean levels. A carrier counts as spread if under about half of it lies in a sphere of 15 atoms' volume. So small a cell can't hold a shallow, hydrogen-like state. A state with no unpaired electron is spin-restricted. Each method has its own state of each charge, which is the lowest that it found, except that one with a spread carrier has to be 0.7 eV lower to count, and one with a carrier trapped elsewhere 0.5 eV. Charges that weren't tried can be lower, as the film itself can trap further carriers. A bond is any contact within 0.45 Å of the covalent radii's sum that no third atom bridges at over 80°. Formation energies have the Fermi level at the method's own valence edge, and exchange atoms with ω-Zr and fcc Al. They leave out what the glass itself gained, where undoing the defect shows a gain. If the Zr held all the change, its formal valence would be the charge plus 3. An atom's spin or share is that in its Voronoi cell.", "charges_tried": ["+1", "0", "−1"], "site": "6 of 6", "place_angstrom": [1.14, 8.8, 1.33], "bonds_of_the_Al_that_was_there_in_r2scan": "O at 1.71, O at 1.76, O at 1.81, O at 1.81 Å", "the_host_cells_atoms_by_number_of_bonds_in_r2scan": {"Al": {"4": 23, "5": 6, "6": 1}, "Mg": {"4": 3, "5": 10, "6": 2}, "O": {"2": 1, "3": 36, "4": 23}}, "structure_before_relaxing_made_from_the_r2scan_host": {"lattice_angstrom": [[10.777, 0.455, 0.009], [0.46, 10.719, 0.26], [0.009, 0.255, 10.437]], "positions_angstrom": {"Al1": [5.58, 5.84, 9.17], "Al2": [3.42, 5.68, 2.55], "Al3": [3.19, 7.6, 10.4], "Al4": [10.91, 7.43, 4.45], "Al5": [8.45, 6.9, 9.33], "Al6": [9.54, 1.16, 0.2], "Al7": [2.92, 4.73, 9.94], "Al8": [7.82, 10.44, 2.09], "Al9": [3.44, 0.63, 5.79], "Al10": [1.06, 5.34, 6.93], "Al11": [5.1, 0.59, 8.4], "Al12": [5.46, 10.96, 3.28], "Al13": [1.21, 2.28, 7.05], "Al14": [6.69, 5.85, 2.71], "Al15": [5.14, 2.85, 4.36], "Al16": [1.05, 9.65, 5.52], "Al17": [4.01, 3.77, 7.15], "Al18": [10.53, 1.83, 4.26], "Al19": [8.96, 7.82, 1.98], "Al20": [8.56, 9.92, 9.48], "Al21": [2.88, 5.2, 4.97], "Al22": [10.39, 8.37, 7.39], "Al23": [2.62, 1.91, 9.52], "Al24": [9.21, 4.4, 7.42], "Al25": [1.63, 0.43, 1.91], "Al26": [6.62, 8.29, 3.85], "Al27": [11.25, 3.87, 10.9], "Al28": [7.09, 1.99, 6.51], "Al29": [5.28, 3.91, 1.31], "Mg30": [6.42, 8.4, 0.44], "Mg31": [6.76, 9.64, 7.0], "Mg32": [8.61, 10.13, 4.85], "Mg33": [3.24, 8.6, 4.04], "Mg34": [9.54, 4.7, 3.35], "Mg35": [6.44, 4.97, 5.8], "Mg36": [7.59, 2.41, 3.0], "Mg37": [1.14, 10.15, 9.04], "Mg38": [9.51, 1.0, 7.07], "Mg39": [8.37, 6.99, 5.31], "Mg40": [8.75, 4.52, 0.59], "Mg41": [4.3, 10.02, 1.06], "Mg42": [0.45, 5.89, 0.9], "Mg43": [6.89, 3.56, 8.7], "Mg44": [2.75, 2.63, 2.42], "O45": [10.46, 10.87, 4.7], "O46": [2.54, 9.39, 2.22], "O47": [1.3, 1.29, 8.51], "O48": [1.77, 8.66, 10.11], "O49": [1.33, 8.23, 4.53], "O50": [3.48, 6.61, 4.06], "O51": [3.31, 3.4, 8.81], "O52": [2.79, 4.26, 3.44], "O53": [5.02, 10.57, 7.17], "O54": [6.17, 4.46, 10.26], "O55": [7.74, 4.51, 2.29], "O56": [11.22, 9.96, 7.28], "O57": [10.61, 4.61, 1.73], "O58": [6.79, 0.56, 3.42], "O59": [9.0, 8.45, 8.53], "O60": [0.23, 3.79, 7.29], "O61": [2.77, 5.04, 6.8], "O62": [7.05, 7.43, 2.1], "O63": [9.5, 6.68, 3.57], "O64": [8.37, 9.09, 3.19], "O65": [1.2, 4.74, 10.0], "O66": [4.53, 8.32, 0.25], "O67": [2.71, 10.2, 5.5], "O68": [9.26, 2.89, 3.88], "O69": [8.2, 11.1, 6.63], "O70": [6.72, 2.97, 5.14], "O71": [2.91, 2.23, 6.52], "O72": [7.25, 8.64, 5.49], "O73": [3.59, 3.76, 0.94], "O74": [3.87, 0.73, 9.61], "O75": [3.85, 6.18, 9.47], "O76": [6.9, 10.19, 9.01], "O77": [8.41, 9.19, 0.7], "O78": [9.37, 0.44, 9.09], "O79": [1.0, 5.57, 5.15], "O80": [8.39, 5.31, 6.21], "O81": [0.62, 10.52, 1.11], "O82": [8.37, 2.8, 7.48], "O83": [9.88, 8.12, 5.76], "O84": [5.13, 9.24, 3.8], "O85": [0.14, 1.45, 6.0], "O86": [4.4, 1.28, 4.47], "O87": [6.14, 10.24, 1.61], "O88": [1.12, 1.51, 3.17], "O89": [9.79, 3.11, 10.33], "O90": [4.51, 4.16, 5.38], "O91": [5.55, 2.85, 2.65], "O92": [8.17, 1.18, 1.26], "O93": [6.62, 6.41, 4.37], "O94": [2.45, 6.37, 1.26], "O95": [9.14, 6.56, 0.51], "O96": [6.7, 7.16, 9.39], "O97": [1.72, 1.91, 0.62], "O98": [0.48, 6.57, 7.94], "O99": [3.46, 0.77, 2.1], "O100": [5.12, 5.5, 2.06], "O101": [5.79, 2.13, 7.78], "O102": [8.58, 5.16, 8.91], "O103": [5.59, 4.83, 7.69], "O104": [10.78, 8.09, 1.86], "Zr105": [1.14, 8.8, 1.33]}}, "gap_in_hse06_ev": 5.0, "gap_in_r2scan_ev": 3.91, "levels": [{"charges": "+1/0", "above_valence_edge_in_hse06_ev": 5.34, "below_conduction_edge_in_hse06_ev": -0.34, "above_valence_edge_in_r2scan_ev": 4.48, "notes_on_hse06": ["Here it lies above the conduction edge, so charge 0 is at best metastable."]}, {"charges": "0/−1", "above_valence_edge_in_hse06_ev": 4.67, "below_conduction_edge_in_hse06_ev": 0.33, "above_valence_edge_in_r2scan_ev": 3.79, "notes_on_hse06": ["Here neither charge is the lowest anywhere in the gap.", "Here a carrier lies mainly on the film's atoms beyond the defect's first neighbours at charge −1, in a trap that the film has anyway or that the defect made."]}, {"charges": "+1/−1", "above_valence_edge_in_hse06_ev": 5.01, "below_conduction_edge_in_hse06_ev": 0.0, "above_valence_edge_in_r2scan_ev": 4.13, "notes_on_hse06": ["Here it lies above the conduction edge, so charge −1 is at best metastable.", "Here a carrier lies mainly on the film's atoms beyond the defect's first neighbours at charge −1, in a trap that the film has anyway or that the defect made."]}], "vertical_levels": [{"from_charge": "0", "to_charge": "+1", "above_valence_edge_in_hse06_ev": 3.39, "below_conduction_edge_in_hse06_ev": 1.61}], "states_in_hse06": [{"charge": "+1", "unpaired_electrons": 0, "lowest_of_the_charges_tried_at_fermi_levels": "throughout the gap", "formation_energy_in_r2scan_ev": -2.63, "correction_included_in_hse06_ev": 0.41, "bonds_of_the_added_Zr": "O at 1.98, O at 2.01, O at 2.06, O at 2.15, O at 2.15, O at 2.18 Å", "unpaired_electrons_tried_in_either_method": [0], "starts": {"HSE06": 1, "r²SCAN": 8}, "largest_force_ev_per_angstrom": 0.024, "relaxed_positions_of_atoms_that_moved_over_0.15_angstrom": {"Al4": [10.81, 7.32, 4.36], "Al14": [6.76, 5.84, 2.85], "Al16": [1.06, 9.79, 5.65], "Al19": [8.95, 7.71, 2.09], "Al25": [1.7, 0.59, 1.87], "Al26": [6.24, 8.08, 4.09], "Mg30": [6.36, 8.3, 0.61], "Mg37": [1.12, 10.0, 9.11], "Mg38": [9.51, 1.01, 7.23], "Mg44": [2.92, 2.69, 2.4], "O45": [10.66, 10.87, 4.4], "O46": [2.38, 9.56, 2.46], "O48": [1.71, 8.44, 9.9], "O49": [1.18, 8.31, 4.52], "O60": [0.21, 3.66, 7.17], "O62": [7.07, 7.56, 2.45], "O63": [9.25, 6.57, 3.67], "O64": [9.05, 9.36, 2.97], "O66": [4.47, 8.3, 0.42], "O81": [0.47, 10.77, 1.38], "O84": [5.0, 9.26, 3.9], "O85": [0.18, 1.2, 5.95], "O88": [1.27, 1.66, 3.2], "O92": [8.04, 1.22, 1.17], "O93": [6.44, 6.32, 4.53], "O94": [2.52, 6.24, 1.23], "O98": [0.22, 6.38, 7.8], "O104": [10.88, 7.73, 2.34], "Zr105": [0.41, 9.2, 2.7]}}, {"charge": "0", "unpaired_electrons": 1, "carriers": "on or beside the defect", "formation_energy_in_r2scan_ev": 1.84, "bonds_of_the_added_Zr": "O at 1.98, O at 2.00, O at 2.10, O at 2.14, O at 2.39 Å", "atoms_with_most_spin": [{"atom": "Zr105", "spin": 0.63}], "unpaired_electrons_tried_in_either_method": [1], "starts": {"HSE06": 1, "r²SCAN": 11}, "largest_force_ev_per_angstrom": 0.032, "relaxed_positions_of_atoms_that_moved_over_0.15_angstrom": {"Al4": [10.82, 7.48, 4.23], "Al10": [0.97, 5.35, 6.8], "Al19": [8.85, 7.71, 2.05], "Al25": [1.71, 0.57, 1.94], "Mg42": [0.39, 5.76, 0.97], "O46": [2.74, 9.59, 2.25], "O48": [1.89, 8.65, 9.93], "O49": [1.28, 8.31, 4.33], "O52": [2.73, 4.41, 3.34], "O63": [9.25, 6.57, 3.65], "O79": [0.95, 5.66, 5.03], "O81": [0.65, 10.69, 1.31], "O88": [1.2, 1.63, 3.23], "O94": [2.43, 6.6, 1.26], "O98": [0.36, 6.53, 7.84], "O99": [3.56, 0.93, 2.1], "O104": [10.71, 7.74, 2.26], "Zr105": [1.17, 8.62, 1.46]}}, {"charge": "−1", "unpaired_electrons": 0, "carriers": "some trapped elsewhere in the film", "formation_energy_in_r2scan_ev": 5.63, "correction_included_in_hse06_ev": 0.11, "bonds_of_the_added_Zr": "O at 1.94, O at 1.95, O at 2.02, O at 2.03, O at 2.41, O at 2.71 Å", "shortest_new_or_shortened_unbridged_contacts_between_the_films_cations": ["Al3–Mg31 at 3.01 Å"], "trapped_pairs": [{"what": "a pair of electrons", "mainly_on": [{"atom": "Al3", "share": 0.39, "from_the_added_atom_angstrom": 3.1, "bonds": "O at 1.79, O at 1.85, O at 1.89, Mg at 3.01 Å"}, {"atom": "Mg31", "share": 0.25, "from_the_added_atom_angstrom": 6.0, "bonds": "O at 1.95, O at 1.98, Al at 3.01 Å"}]}], "other_minima": [{"uncorrected_energy_over_this_in_hse06_ev": 0.64, "unpaired_electrons": 0, "carriers": "on or beside the defect"}, {"uncorrected_energy_over_this_in_hse06_ev": 0.67, "unpaired_electrons": 2}, {"uncorrected_energy_over_this_in_hse06_ev": 0.79, "unpaired_electrons": 0, "carriers": "on or beside the defect"}], "unpaired_electrons_tried_in_either_method": [0, 2], "starts": {"HSE06": 5, "r²SCAN": 14}, "largest_force_ev_per_angstrom": 0.029, "relaxed_positions_of_atoms_that_moved_over_0.15_angstrom": {"Al3": [3.78, 8.07, 9.13], "Al6": [9.64, 1.05, 0.22], "Al7": [2.87, 4.89, 9.99], "Al11": [5.19, 0.61, 8.25], "Mg31": [5.75, 8.88, 7.0], "Mg32": [8.52, 10.11, 5.01], "Mg41": [4.48, 10.25, 0.85], "Mg42": [0.31, 5.75, 0.97], "O46": [2.59, 9.4, 2.43], "O48": [2.07, 8.65, 9.53], "O52": [2.88, 4.14, 3.5], "O53": [5.01, 10.68, 7.03], "O66": [4.37, 8.43, 0.27], "O69": [8.31, 11.2, 6.6], "O72": [7.12, 8.6, 5.6], "O73": [3.55, 3.93, 1.02], "O74": [3.94, 0.88, 9.44], "O81": [0.9, 10.45, 0.79], "O86": [4.29, 1.36, 4.36], "O88": [1.06, 1.45, 3.05], "O92": [8.37, 1.06, 1.39], "O94": [2.27, 6.28, 1.37], "O96": [6.72, 7.12, 9.54], "O104": [10.77, 8.13, 1.57], "Zr105": [1.8, 8.23, 1.09]}}]}